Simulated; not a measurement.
{"formula": "Ba5Eu8Zn4O21", "space_group": "I4/m", "property": "band gap and magnetic moments under pressure", "method": {"name": "r²SCAN, from cells of slightly less and more volume with the shape and atoms relaxed, at 0 K", "program": "dft", "known_error": "In our tests of r²SCAN on nine mostly stiff crystals without moments, the gap's dE/d ln V was on average 1.0 eV from the measured one and its dE/dP 7 meV per GPa, though a soft crystal's error per GPa can be many times that, and those tests say nothing of a magnet's slopes."}, "notes": ["The remaining notes are on the crystal's structure and ground state.", "r²SCAN puts Eu's filled 4f levels too high, which narrows the gap of a compound of divalent Eu or closes it, and its volume can be 5% too small. It also binds trivalent Eu too weakly, by about 0.6 eV for each Eu atom beyond its usual error, in our test against measurement.", "Beside the open 4f shell of trivalent Ce, Eu or Yb, the gap in r²SCAN usually opens at the 4f levels, and was 4 to 8 times too narrow in our tests on five oxides.", "r²SCAN can choose the wrong magnetic order, or give one to a crystal that really has none."], "caution": "Some of these results are doubtful; see the notes after them.", "values": {"gap_slope_with_pressure_meV_per_GPa": 5.0, "gap_slope_with_log_volume_eV": -0.61, "least_direct_gap_slope_with_log_volume_eV": -0.61, "log_moment_slope_with_log_volume": 0.14, "hydrostatic_bulk_modulus_GPa": 121}, "structure": {"cell": {"a": 13.973, "c": 5.773}, "sites": [["Ba", "2a", 0, 0, 0], ["Ba", "8h", 0.1381, 0.4683, 0], ["Eu", "8h", 0.1657, 0.7504, 0], ["Eu", "8h", 0.3572, 0.5886, 0], ["Zn", "8h", 0.0424, 0.2533, 0], ["O", "2b", 0, 0, 0.5], ["O", "8h", 0.0319, 0.6258, 0], ["O", "16i", 0.0455, 0.8207, 0.2463], ["O", "16i", 0.1463, 0.2605, 0.2444]], "relaxed_in": "r²SCAN", "starting_structure": "a measured one from the Crystallography Open Database"}, "ground_state": {"method": "r²SCAN", "program": "dft", "energy_above_hull_meV_per_atom": 0, "band_gap_eV": 0.3, "magnetic_order": "ferromagnetic"}, "notes_on_the_results": {"notes": ["With 1% less and more volume (steps of 0.01 in ln V), and the shape and atoms relaxed, in the same magnetic order, the pressure changes by +1.24 and −1.18 GPa, which is a bulk modulus of 121 GPa. Each 1% of volume changes a by 0.36% and c by 0.28%.", "The r²SCAN gap changes by +6 meV when squeezed and by −6 meV when stretched, so dE/d ln V is −0.61 eV and dE/dP is 5.0 meV per GPa.", "The least direct gap changes by +6 meV when squeezed and by −6 meV when stretched, so its dE/d ln V is −0.61 eV and its dE/dP is 5.1 meV per GPa.", "The integral of the spin density's size, which is 1.34 μB per atom, changes by −0.13% when squeezed and by +0.14% when stretched, so d ln m/d ln V is 0.14. The net moment doesn't change.", "A slope of under 1 eV in the volume is within the method's error, so even its sign is unsure.", "The remaining notes are on the crystal's structure and ground state.", "Its Eu has a moment of about 6 μB, which marks it as trivalent, or nearly so. The real trivalent ion has no moment in its ground state, since its orbital moment, which is left out here, cancels its spin. r²SCAN also puts its one empty majority-spin 4f level at or just above the Fermi level, which closes any real gap or makes it far too narrow."]}, "run_times": {"this_property": ["r²SCAN relaxation in a fixed cell, 5 runs (38 atoms, 81 k-points, spin-polarised): from 37 s (1 step) to 4.1 min (5 steps) on 16 vCPUs, summing to 7.0 min.", "r²SCAN single point with band energies, 3 runs (38 atoms, 81 k-points, bands at 37 k-points, spin-polarised): 30 to 67 s each on 16 vCPUs, summing to 2.7 min.", "Together these used 2.6 vCPU-hours."]}}